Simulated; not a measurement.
{"formula": "Pb2MgUO6", "space_group": "P2_1/c", "property": "elastic stiffness", "method": {"name": "r²SCAN, from the stresses under strains of about 1% with the atoms relaxed, at 0 K", "program": "dft", "known_error": "In our tests of r²SCAN on semiconductors and insulators without moments, the bulk modulus was typically 6% from the measured one (167 crystals), and the shear modulus 4%, mostly too high (57)."}, "notes": ["The constants are the independent ones, in Voigt's notation, with x along a and y in the plane of a and b.", "The first three moduli are a polycrystal's, as Hill's means of Reuss's and Voigt's bounds, and they give the sound speeds and the Debye temperature. The hydrostatic bulk modulus is a single crystal's, in the limit of zero pressure. The minimum conductivity is Cahill's estimate of what vibrations alone would carry in the same solid fully disordered, at high temperature, and isn't the crystal's.", "An elastically stable crystal can still have unstable vibrations.", "The values leave out spin–orbit coupling.", "The remaining notes are on the crystal's structure and ground state.", "Where empty 5f levels set the gap, that in r²SCAN can be far narrower than a hybrid functional's, and we haven't tested it against measurement.", "With spin–orbit coupling a gap in r²SCAN is usually too narrow, so it needn't be nearer the real one than the gap without."], "caution": "The crystal's structure or ground state is in some doubt; see the notes after the results.", "structure": {"cell": {"a": 5.784, "b": 5.813, "c": 10.135, "beta": 124.03}, "sites": [["Pb", "4e", 0.2256, 0.0373, 0.7414], ["Mg", "2a", 0, 0, 0], ["U", "2d", 0.5, 0, 0.5], ["O", "4e", 0.1831, 0.0218, 0.2481], ["O", "4e", 0.2226, 0.7, 0.0196], ["O", "4e", 0.3253, 0.2154, 0.028]], "relaxed_in": "r²SCAN", "starting_structure": "a calculated one from the Materials Project"}, "values": {"bulk_modulus_GPa": 85.2, "shear_modulus_GPa": 42.3, "young_modulus_GPa": 109, "poisson_ratio": 0.29, "elastically_stable": true, "elastic_constants_GPa": {"C11": 157, "C12": 69.9, "C13": 69.3, "C22": 148, "C23": 62.3, "C33": 101, "C44": 64.0, "C55": 50.4, "C66": 43.5, "C15": -11.3, "C25": -5.5, "C35": -21.4, "C46": 4.9}, "density_g_per_cm3": 9.09, "hydrostatic_bulk_modulus_GPa": 80.5, "bulk_modulus_bounds_GPa": [80.5, 89.9], "shear_modulus_bounds_GPa": [39.4, 45.2], "universal_anisotropy_index": 0.86, "bulk_over_shear_modulus": 2.01, "young_moduli_along_x_y_z_GPa": [103, 102, 56.8], "linear_compressibilities_along_x_y_z_per_TPa": [2.08, 2.7, 7.64], "longitudinal_sound_speed_km_per_s": 3.95, "transverse_sound_speed_km_per_s": 2.16, "mean_sound_speed_km_per_s": 2.41, "debye_temperature_K": 296, "minimum_lattice_thermal_conductivity_W_per_m_K": 0.79}, "ground_state": {"method": "r²SCAN", "program": "dft", "energy_above_hull_meV_per_atom": 40, "magnetic_order": "none"}, "notes_on_the_results": {"notes": ["The remaining notes are on the crystal's structure and ground state.", "Started from a learned potential's guess instead, DFT relaxes the crystal into another form, with space group C2/m and 14.14 Å³ per atom, which is 5 meV per atom lower."]}, "run_times": {"this_property": ["r²SCAN relaxation in a fixed cell for the elastic constants, 9 runs (20 atoms, 72 k-points): from 20 s (5 steps) to 37 s (6 steps) on 16 vCPUs (AMD EPYC), summing to 4.4 min."]}}